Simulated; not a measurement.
{"formula": "Bi2In4S9", "space_group": "P-3c1", "property": "lattice thermal conductivity", "of": {"temperature_K": 300}, "method": {"name": "the phonons' Boltzmann equation with three-phonon, four-phonon and isotope scattering, and wave-like tunnelling between branches, on forces from r²SCAN", "program": "The DFT code, phono3py 4.13 and FourPhonon 1.3, with our own scripts for the force constants", "known_error": "In our test of r²SCAN near 300 K on 7 crystals with such strongly damped phonons, it was typically a factor of 1.4 from the measured value, and mostly too low."}, "notes": ["The crystal is taken as perfectly ordered, and any mixing of its elements on one kind of site, as in a solid solution, would usually lower the conductivity, and greatly if their masses differ widely.", "The conductivity is a mean over directions, for the perfect lattice as it is at 0 K, whether or not that survives to this temperature.", "The force constants were fitted to the forces in 48 randomly displaced supercells, with Born charges found by perturbation theory with r²SCAN.", "The strongest bonds set the cubic forces' share, which says little of a loosely held atom.", "The carriers' medians are weighted by the heat that each mode carries, and that of the free path needn't be the product of the other two. These medians follow whichever modes still carry the heat, so more scattering can raise them.", "Branches are counted from the lowest at each wavevector.", "The phonons' mesh has 147 wavevectors, and a listed mode's share of the heat is that of all its equivalent wavevectors together. The modes nearest Γ also stand for the longer waves that the mesh misses, so their shares, and those of the lowest frequencies, depend on the mesh.", "Tunnelling between branches is in the conductivity, and is left out of the shares of the heat and of the medians.", "An element's sites are numbered in the order in which the structure lists them.", "Wavevectors q are in the reciprocal axes of the conventional cell.", "The vibrations are calculated without spin–orbit coupling, which can shift them with such heavy atoms.", "The remaining notes are on the crystal's structure and ground state.", "Without spin–orbit coupling, the gap in r²SCAN of a compound of Pb, Bi or Po can be far wider than the real one, as it is in PbTe and Bi₂Te₃.", "With spin–orbit coupling a gap in r²SCAN is usually too narrow, so it needn't be nearer the real one than the gap without."], "caution": "Some of these results are doubtful; see the notes after them.", "structure": {"cell": {"a": 6.765, "c": 18.208}, "sites": [["Bi", "4c", 0, 0, 0.146], ["In", "4d", "1/3", "2/3", 0.0199], ["In", "4d", "1/3", "2/3", 0.3154], ["S", "6f", 0.32, 0, 0.25], ["S", "12g", 0.0343, 0.3829, 0.919]], "relaxed_in": "r²SCAN", "starting_structure": "a calculated one from the Alexandria database"}, "values": {"conductivity_W_per_m_K": 1.7, "conductivity_by_axis_W_per_m_K": {"a": 1.5, "b": 1.5, "c": 2.0}, "isotopically_pure_conductivity_W_per_m_K": 1.7, "conductivity_in_100_nm_grains_W_per_m_K": 1.2, "conductivity_by_axis_within_one_100_nm_grain_W_per_m_K": {"a": 1.2, "b": 1.2, "c": 1.3}, "frequency_below_which_heat_is_carried_in_100_nm_grains_cm-1": {"50%": 38, "90%": 115}, "percent_of_heat_by_the_lowest_three_branches_in_100_nm_grains": 43, "lattice_thermal_diffusivity_mm2_per_s": 1.0, "isochoric_heat_capacity_MJ_per_m3_K": 1.61, "heat_carriers": {"median_free_path_nm": 40, "median_speed_km_per_s": 1.9, "median_lifetime_ps": 19, "percent_of_heat_capacity_that_carries_half_the_heat": 0.44}, "frequency_below_which_heat_is_carried_cm-1": {"50%": 29, "90%": 91}, "percent_of_heat_by_frequency_cm-1": {"0 to 20": 15, "20 to 40": 55, "40 to 60": 12, "60 to 80": 5, "80 to 100": 5, "100 to 120": 3, "120 to 140": 1, "over 140": 4}, "percent_of_heat_by_branch": {"1": 16, "2": 29, "3": 4, "4": 7, "5": 19, "6": 5, "7 to 90": 21}, "modes_that_carry_the_most_heat": [{"branch": 5, "at": "q = (0, 0, 1/3)", "equivalent_wavevectors": 2, "frequency_cm-1": 26, "speed_km_per_s": 4.2, "lifetime_ps": 77, "percent_of_heat": 13.0}, {"branch": 2, "at": "q = (1/7, 0, 0)", "equivalent_wavevectors": 6, "frequency_cm-1": 17, "speed_km_per_s": 2.0, "lifetime_ps": 54, "percent_of_heat": 7.7}, {"branch": 2, "at": "q = (0, 1/7, 1/3)", "equivalent_wavevectors": 6, "frequency_cm-1": 22, "speed_km_per_s": 2.0, "lifetime_ps": 65, "percent_of_heat": 7.2}, {"branch": 2, "at": "q = (1/7, 0, 1/3)", "equivalent_wavevectors": 6, "frequency_cm-1": 22, "speed_km_per_s": 2.0, "lifetime_ps": 43, "percent_of_heat": 4.8}, {"branch": 6, "at": "q = (1/7, 0, 1/3)", "equivalent_wavevectors": 6, "frequency_cm-1": 44, "speed_km_per_s": 3.6, "lifetime_ps": 11, "percent_of_heat": 4.3}, {"branch": 1, "at": "q = (0, 1/7, 1/3)", "equivalent_wavevectors": 6, "frequency_cm-1": 21, "speed_km_per_s": 1.9, "lifetime_ps": 39, "percent_of_heat": 4.0}, {"branch": 1, "at": "q = (1/7, 0, 0)", "equivalent_wavevectors": 6, "frequency_cm-1": 17, "speed_km_per_s": 2.0, "lifetime_ps": 27, "percent_of_heat": 3.7}, {"branch": 5, "at": "q = (1/7, 0, 0)", "equivalent_wavevectors": 6, "frequency_cm-1": 38, "speed_km_per_s": 2.5, "lifetime_ps": 12, "percent_of_heat": 2.6}], "heat_capacity_weighted_anharmonic_linewidth_percent_of_frequency": 4.2, "cubic_forces_at_classical_thermal_displacements_percent_of_harmonic": 20, "four_phonon_percent_of_heat_carrying_phonons_scattering": 8, "tunnelling_percent_of_conductivity": 22}, "ground_state": {"method": "r²SCAN", "program": "dft", "energy_above_hull_meV_per_atom": 54, "magnetic_order": "none"}, "notes_on_the_results": {"notes": ["The conductivity would be 7% higher without four-phonon scattering, and unchanged in the relaxation-time approximation.", "Our own correction for the longest sound waves, which phono3py's mesh samples poorly, gives 16% of the conductivity.", "The grains' walls are taken to scatter every phonon. The conductivity in grains includes 0.38 W/(m K) of tunnelling, which was calculated again with the walls' scattering added to the modes' widths. The values by axis within one grain include tunnelling.", "Tunnelling isn't calculated again for the mean values without four-phonon scattering and with one isotope of each element, but is held at 0.38 W/(m K).", "By the fitted force constants, the lowest optical mode at Γ is 34 cm⁻¹, moving the atoms mostly perpendicular to c, with 43% of its kinetic energy on Bi, 38% on In (35% on In2) and 19% on S (11% on S1); and the lowest mode of the waves that double the cell, at A, is 19 cm⁻¹, moving the atoms mostly perpendicular to c, with 39% of its kinetic energy on In (20% on In2 and 19% on In1), 38% on Bi and 23% on S (15% on S2). Under 40 cm⁻¹ the fit can be off by tens of cm⁻¹, and can hide a weak instability. A mode can be low because its atoms are heavy, so these shares needn't show which atom is held most loosely.", "At 300 K its phonons are strongly damped. Heat then also shifts their frequencies, which is left out, and can change the value by a third or more.", "A separate calculation of its harmonic spectrum, by frozen waves, found no imaginary mode at its own wavevectors.", "The remaining notes are on the crystal's structure and ground state.", "Another structure of this formula, a measured one (COD 2107395) in space group P2_1/m, lies 48 meV per atom below the crystal.", "The ground state's band edges weren't searched for again with spin–orbit coupling, so its gap with that may be too wide."]}, "run_times": {"this_property": ["Drawing of randomly displaced supercells: 2 s on 4 vCPUs (AMD EPYC).", "r²SCAN single point, 52 runs: from 12 s (90 atoms, 3 k-points) to 84 s (150 atoms, 2×2×2 k-mesh) on 16 vCPUs, summing to 24 min.", "r²SCAN DFPT permittivity and Born charges with their ground state (30 atoms, 36 k-points, further k-points of its own for the field's response): 38 s on 16 vCPUs (AMD EPYC).", "phono3py and FourPhonon, phonon Boltzmann transport with three-phonon scattering and randomly sampled four-phonon processes, after a fit of force constants to given forces (30 atoms, 147 three-phonon q-points): 3.5 min on 16 vCPUs (Intel Xeon).", "Together these used 7.6 vCPU-hours."]}}